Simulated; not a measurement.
{"formula": "MgZnTe2", "space_group": "Cm", "property": "Raman spectrum", "method": {"name": "harmonic modes at Γ, from force constants by displacements in r²SCAN+rVV10, and Born charges and Raman tensors by perturbation theory in r²SCAN, with Placzek's formula for a powder's areas at 532 nm and 300 K, off resonance", "program": "The DFT code, with our own scripts for the modes, their symmetries and their areas", "known_error": "In our tests on 40 insulators, half of 110 measured Raman lines were met within 1.4%, and nine in ten within 7%; the line of largest area was the one that is measured strongest in 8 of 10 crystals (whose spectra we took from memory), and no efficiency was set against a measured one."}, "notes": ["Strongest means of largest area. Widths aren't calculated, and a narrow line may stand taller.", "Only a few kinds of bond are examined in naming a mode's motion, so it may also stretch others.", "Stability away from Γ wasn't calculated.", "The values leave out spin–orbit coupling.", "The remaining notes are on the crystal's structure and ground state.", "The gap in r²SCAN+rVV10 is typically 20 to 30% too narrow, by our tests.", "With spin–orbit coupling a gap in r²SCAN+rVV10 is usually too narrow, so it needn't be nearer the real one than the gap without."], "caution": "Some of these results are doubtful; see the notes after them.", "structure": {"cell": {"a": 16.352, "b": 4.411, "c": 7.682, "beta": 117.47}, "sites": [["Mg", "2a", 0, 0, 0], ["Mg", "2a", 0.2435, 0, 0.9087], ["Zn", "2a", 0.4933, 0, 0.4899], ["Zn", "2a", 0.7493, 0, 0.4176], ["Te", "2a", 0.0528, 0, 0.7055], ["Te", "2a", 0.3096, 0, 0.3157], ["Te", "2a", 0.5658, 0, 0.2431], ["Te", "2a", 0.8096, 0, 0.8002]], "relaxed_in": "r²SCAN+rVV10", "starting_structure": "a calculated one from the Alexandria database"}, "values": {"lines_allowed_by_symmetry": 21, "strongest_line_cm-1": 52, "strongest_line_percent_of_area": 26, "strongest_line_efficiency_1e-9_per_cm_per_sr": 50, "total_efficiency_1e-9_per_cm_per_sr": 200, "lines": [{"frequency_cm-1": 38, "symmetry": "A″", "area_percent_of_strongest": null, "kinetic_energy_and_motion": "Te 78%"}, {"frequency_cm-1": 40, "symmetry": "A′", "area_percent_of_strongest": null, "kinetic_energy_and_motion": "Te 71%, Zn 22%"}, {"frequency_cm-1": 50, "symmetry": "A″", "area_percent_of_strongest": 63, "kinetic_energy_and_motion": "Te 65%, Zn 29%"}, {"frequency_cm-1": 51, "symmetry": "A″", "area_percent_of_strongest": 3, "kinetic_energy_and_motion": "Te 72%, Zn 19%"}, {"frequency_cm-1": 52, "symmetry": "A′", "area_percent_of_strongest": 100, "kinetic_energy_and_motion": "Te 70%, Zn 20%"}, {"frequency_cm-1": 53, "symmetry": "A′", "area_percent_of_strongest": 27, "kinetic_energy_and_motion": "Te 71%, Zn 20%"}, {"frequency_cm-1": 127, "symmetry": "A′", "area_percent_of_strongest": 4, "kinetic_energy_and_motion": "Te 90%"}, {"frequency_cm-1": 129, "symmetry": "A′", "area_percent_of_strongest": 35, "kinetic_energy_and_motion": "Te 94%"}, {"frequency_cm-1": 131, "symmetry": "A′", "area_percent_of_strongest": 13, "kinetic_energy_and_motion": "Te 95%"}, {"frequency_cm-1": 158, "symmetry": "A″", "area_percent_of_strongest": 11, "kinetic_energy_and_motion": "Zn 59%, Te 41%; stretches Zn–Te"}, {"frequency_cm-1": 163, "symmetry": "A′", "area_percent_of_strongest": 5, "kinetic_energy_and_motion": "Zn 63%, Te 37%; stretches Zn–Te"}, {"frequency_cm-1": 166, "symmetry": "A″", "area_percent_of_strongest": 5, "kinetic_energy_and_motion": "Zn 62%, Te 38%; stretches Zn–Te"}, {"frequency_cm-1": 168, "symmetry": "A′", "area_percent_of_strongest": 9, "kinetic_energy_and_motion": "Zn 73%, Te 27%; stretches Zn–Te"}, {"frequency_cm-1": 169, "symmetry": "A′", "area_percent_of_strongest": 12, "kinetic_energy_and_motion": "Zn 67%, Te 33%; stretches Zn–Te"}, {"frequency_cm-1": 176, "symmetry": "A′", "area_percent_of_strongest": 22, "kinetic_energy_and_motion": "Zn 75%, Te 25%; stretches Zn–Te"}, {"frequency_cm-1": 248, "symmetry": "A″", "area_percent_of_strongest": 5, "kinetic_energy_and_motion": "Mg 83%, Te 17%; stretches Mg–Te"}, {"frequency_cm-1": 249, "symmetry": "A′", "area_percent_of_strongest": 16, "kinetic_energy_and_motion": "Mg 84%, Te 16%; stretches Mg–Te"}, {"frequency_cm-1": 252, "symmetry": "A′", "area_percent_of_strongest": 20, "kinetic_energy_and_motion": "Mg 87%; stretches Mg–Te"}, {"frequency_cm-1": 256, "symmetry": "A″", "area_percent_of_strongest": 7, "kinetic_energy_and_motion": "Mg 84%, Te 16%; stretches Mg–Te"}, {"frequency_cm-1": 277, "symmetry": "A′", "area_percent_of_strongest": 10, "kinetic_energy_and_motion": "Mg 92%; stretches Mg–Te"}, {"frequency_cm-1": 280, "symmetry": "A′", "area_percent_of_strongest": 20, "kinetic_energy_and_motion": "Mg 93%; stretches Mg–Te"}], "optical_modes_by_where_symmetry_allows_them": {"Raman and infrared": "14A′ + 7A″"}, "mean_electronic_permittivity": 6.22}, "ground_state": {"method": "r²SCAN+rVV10", "program": "dft", "energy_above_hull_meV_per_atom": 23, "magnetic_order": "none"}, "notes_on_the_results": {"notes": ["Its lines under 50 cm⁻¹ aren't counted among the strongest, in the shares or in the efficiencies. They lie close to the laser's own line, and their areas go nearly as the inverse square of an unsure frequency. As calculated, and in percent of the strongest line above 50 cm⁻¹, those areas are 48 at 38 and 4 at 40 cm⁻¹.", "A spectrum might not resolve the strongest and the lines at 50.1, 50.6 and 52.7 cm⁻¹. As one line, they would have an efficiency of 97.2 × 10⁻⁹ per cm and steradian, but only vibrations that symmetry makes equal count as one line here.", "In the vibration at 52 cm⁻¹, with the largest move of an atom taken as 0.1 Å, the first-order changes of length include −0.02 to +0.02 Å for Zn–Te (2.63 to 2.68 Å long, and changing most at 2.66).", "For the three strongest lines above 50 cm⁻¹, the sites with at least 15% of the kinetic energy are: Te1 (24%) and Te4 (22%) in the A′ line at 52 cm⁻¹; Te1 (22%), Te2 (17%) and Zn2 (15%) in the A″ line at 50 cm⁻¹; Te2 (42%), Te4 (27%) and Te3 (23%) in the A′ line at 129 cm⁻¹. An element's sites are numbered in the structure's order.", "With a least direct gap of only 2.09 eV in r²SCAN+rVV10, the Raman strengths are rough, and in our test a gap of 1.2 eV gave ZnO the wrong strongest line. They grow fast as a gap narrows, so any error in the gap shows in them, and a laser of 2.33 eV that is near the real gap, or above it, gives other strengths, by resonance.", "Polar modes are given at their transverse frequencies, with only the Raman area that is scattered within about 15 cm⁻¹ of those. Their longitudinal and oblique waves scatter at other frequencies, up to 301 cm⁻¹, and are left out of the lines, the total and the shares.", "The remaining notes are on the crystal's structure and ground state.", "Another structure of this formula, one from Alexandria in space group I-42d, lies 7 meV per atom below the crystal."]}, "run_times": {"this_property": ["r²SCAN+rVV10 finite-difference Γ-point phonons with their ground state (8 atoms, 60 k-points): 2.0 min on 16 vCPUs (Intel Xeon).", "r²SCAN DFPT permittivity and Born charges with their ground state (8 atoms, 60 k-points, 270-point k-mesh for the density and further k-points of its own for the field's response): 78 s on 16 vCPUs (AMD EPYC).", "r²SCAN DFPT Raman tensors and χ⁽²⁾ with their ground state (8 atoms, 75 k-points, 1,008-point k-mesh for the density and further k-points of its own for the field's response): 3.9 min on 16 vCPUs (AMD EPYC).", "Together these used 1.9 vCPU-hours."]}}